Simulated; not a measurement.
{"series": "Exchange of Me in GaMe2Z with HF, in the gas", "what_changes": "the ligand Z, which stays", "about": "These values are gathered from the members' own records, and the series may have further members that aren't given here. A pair of members is compared in the methods that have both. The methods disagree on it if two put it in opposite orders, each by more than any stated margin, and it's otherwise too close to tell if one is within that margin. Signs are counted likewise. A percentage is null where the mean size is within the margin. Agreement between methods doesn't show that they're right.", "quantities": [{"quantity": "the reaction's enthalpy at 298 K, in kJ/mol", "methods_and_checks": ["Single points, in Gaussian bases, on PBE0-D3(BJ) structures, with shared vibrational and spin–orbit terms. CCSD(T) is in a triple-zeta basis, with MP2's correction to quadruple zeta. A member may never have been made. The check that follows covers only the members that are marked as within it. On 30 measured exchange enthalpies (nearly all the mean, per ligand, of replacing all of a centre's halides, methyls or hydrides with HF or water), ωB97M-V is off by a mean of 5 kJ/mol (11%), and passes the marks that were set beforehand."], "members": [{"member": "GaMe3 (Z = Me)", "note": "It's within the check.", "ωB97M-V": -123.7, "PBE0-D3(BJ)": -119.4, "r²SCAN-D4": -131.9, "ωB97M(2)": -125.5, "CCSD(T)": -119.4}, {"member": "GaMe2Cl (Z = Cl)", "note": "It's within the check.", "ωB97M-V": -94.0, "PBE0-D3(BJ)": -89.8, "r²SCAN-D4": -102.0, "ωB97M(2)": -96.6, "CCSD(T)": -91.0}, {"member": "GaMe2(OiPr) (Z = OiPr, isopropoxo)", "note": "It's within the check.", "ωB97M-V": -106.0, "PBE0-D3(BJ)": -101.7, "r²SCAN-D4": -113.8, "ωB97M(2)": -107.6, "CCSD(T)": -101.7}], "agreement": {"margin": 4.0, "all methods": {"on_each_member's_sign": {"agree": 3, "disagree": 0}, "on_each_pair's_order": {"agree": 3, "disagree": 0}}, "PBE0-D3(BJ) against ωB97M-V": {"on_each_member's_sign": {"agree": 3, "disagree": 0}, "on_each_pair's_order": {"agree": 3, "disagree": 0}, "mean_difference": 4.27, "mean_absolute_difference_as_percent_of_the_mean_size": 4.0, "mean_absolute_difference_in_changes_between_members_as_percent_of_their_mean_size": 0.3}, "r²SCAN-D4 against ωB97M-V": {"on_each_member's_sign": {"agree": 3, "disagree": 0}, "on_each_pair's_order": {"agree": 3, "disagree": 0}, "mean_difference": -8.0, "mean_absolute_difference_as_percent_of_the_mean_size": 7.4, "mean_absolute_difference_in_changes_between_members_as_percent_of_their_mean_size": 1.3}, "ωB97M(2) against ωB97M-V": {"on_each_member's_sign": {"agree": 3, "disagree": 0}, "on_each_pair's_order": {"agree": 3, "disagree": 0}, "mean_difference": -2.0, "mean_absolute_difference_as_percent_of_the_mean_size": 1.9, "mean_absolute_difference_in_changes_between_members_as_percent_of_their_mean_size": 3.4}, "CCSD(T) against ωB97M-V": {"on_each_member's_sign": {"agree": 3, "disagree": 0}, "on_each_pair's_order": {"agree": 3, "disagree": 0}, "mean_difference": 3.87, "mean_absolute_difference_as_percent_of_the_mean_size": 3.6, "mean_absolute_difference_in_changes_between_members_as_percent_of_their_mean_size": 4.4}}}, {"quantity": "the saddle point's enthalpy over the separate reactants at 298 K, in kJ/mol", "methods_and_checks": ["Single points, in Gaussian bases, on PBE0-D3(BJ) structures, with shared vibrational and spin–orbit terms. CCSD(T) is in a triple-zeta basis, with MP2's correction to quadruple zeta. A member may never have been made. The check that follows covers only the members that are marked as within it. A check on 9 measured activation energies (of β-hydride elimination from alkyls of B, Al and Ga, and of the decay of SiH4, Si2H6 and GeH4) missed its marks, as only 5 gave a saddle in PBE0. With ωB97M-V added for such saddles, 9 of the same cases give one, and ωB97M-V is off by a mean of 10 kJ/mol (6.3%), and most on Si2H6, whose saddle lies under its products. Its changes between like molecules are 83% off, and too few are clear for a verdict. Any complex of the two reactants isn't calculated here. Where a Lewis acid meets a base such as NH3 or H2O, the barrier from their complex can be higher by 100 kJ/mol or more."], "members": [{"member": "GaMe3 (Z = Me)", "ωB97M-V": 13.3, "PBE0-D3(BJ)": 7.2, "r²SCAN-D4": -6.6, "ωB97M(2)": 17.1, "CCSD(T)": 21.8}, {"member": "GaMe2Cl (Z = Cl)", "ωB97M-V": 36.1, "PBE0-D3(BJ)": 29.8, "r²SCAN-D4": 16.3, "ωB97M(2)": 39.6, "CCSD(T)": 44.5}, {"member": "GaMe2(OiPr) (Z = OiPr, isopropoxo)", "ωB97M-V": 31.3, "PBE0-D3(BJ)": 25.3, "r²SCAN-D4": 12.5, "ωB97M(2)": 35.9, "CCSD(T)": 40.7}], "agreement": {"margin": 4.0, "all methods": {"on_each_member's_sign": {"agree": 2, "disagree": 1}, "on_each_pair's_order": {"agree": 2, "disagree": 0, "too_close_to_tell": 1}}, "PBE0-D3(BJ) against ωB97M-V": {"on_each_member's_sign": {"agree": 3, "disagree": 0}, "on_each_pair's_order": {"agree": 3, "disagree": 0}, "mean_difference": -6.13, "mean_absolute_difference_as_percent_of_the_mean_size": 22.8, "mean_absolute_difference_in_changes_between_members_as_percent_of_their_mean_size": 1.3}, "r²SCAN-D4 against ωB97M-V": {"on_each_member's_sign": {"agree": 2, "disagree": 1}, "on_each_pair's_order": {"agree": 2, "disagree": 0, "too_close_to_tell": 1}, "mean_difference": -19.5, "mean_absolute_difference_as_percent_of_the_mean_size": 72.5, "mean_absolute_difference_in_changes_between_members_as_percent_of_their_mean_size": 4.8}, "ωB97M(2) against ωB97M-V": {"on_each_member's_sign": {"agree": 3, "disagree": 0}, "on_each_pair's_order": {"agree": 2, "disagree": 0, "too_close_to_tell": 1}, "mean_difference": 3.97, "mean_absolute_difference_as_percent_of_the_mean_size": 14.7, "mean_absolute_difference_in_changes_between_members_as_percent_of_their_mean_size": 4.8}, "CCSD(T) against ωB97M-V": {"on_each_member's_sign": {"agree": 3, "disagree": 0}, "on_each_pair's_order": {"agree": 2, "disagree": 0, "too_close_to_tell": 1}, "mean_difference": 8.77, "mean_absolute_difference_as_percent_of_the_mean_size": 32.6, "mean_absolute_difference_in_changes_between_members_as_percent_of_their_mean_size": 4.4}}}]}